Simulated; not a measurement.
{"formula": "TmCd", "space_group": "Pm-3m", "property": "sound speeds, the Debye temperature, and rough estimates of the thermal conductivity", "method": {"name": "Christoffel's equation for sound, starting from the crystal as relaxed in LAK", "program": "VASP 6.6.1", "run_in": "LAK", "by_quantity": ["Debye temperature, longitudinal speed of sound, transverse speed of sound: LAK, from the elastic constants"], "in_general": "The elastic constants, from strained cells in the ground state's own method, give the speeds and the Debye temperature. Cahill's model gives the conductivity of a glass, and Slack's formula a rough one for the crystal, with no scattering calculated and the anharmonicity guessed from Poisson's ratio. In our test on 51 measured crystals, with r²SCAN's elastic constants, Slack's was typically off by a factor of 2.6, either way. The ground state's own program gives the stresses. Our own scripts fit the elastic constants to them, and apply the published formulas.", "caveats": ["Our PAW files hold the 4f electrons of Tm in the core, as those of a trivalent ion, so its 4f moments and levels are left out unless a method treats that shell by name."]}, "values": {"longitudinal_sound_speed_of_a_polycrystal_in_km/s": 3.41, "shear_sound_speed_of_a_polycrystal_in_km/s": 1.9, "Debye_mean_of_the_sound_speeds_in_km/s": 2.07, "highest_sound_speed_in_any_direction_in_km/s": 3.8, "lowest_sound_speed_in_any_direction_in_km/s": 1.35, "acoustic_impedance_of_a_polycrystal_in_MRayl": 30.4, "Debye_temperature_from_the_elastic_constants_in_K": 207, "least_lattice_thermal_conductivity_at_300_K_by_Cahill's_model_in_W/(m_K)": 0.44, "lattice_thermal_conductivity_at_300_K_by_Slack's_formula_in_W/(m_K)": null}, "structure": {"cell": {"a": 3.745}, "sites": [["Tm", "1a", 0, 0, 0], ["Cd", "1b", 0.5, 0.5, 0.5]], "relaxed_in": "LAK", "starting_structure": "a measured one from the Crystallography Open Database"}, "notes_on_the_results": {"notes": ["Sound, from the elastic constants by VASP's LAK: in a polycrystal 3.41 km/s lengthwise and 1.90 in shear, from a bulk modulus of 61.0 GPa, a shear modulus of 32.1 GPa and a density of 8.90 g/cm³. Its acoustic impedance is 30.4 MRayl.", "The three waves' speeds in km/s are 3.05, 2.38 and 2.38 along a. Over all directions they range from 1.35 to 3.80.", "Debye temperature: 207 K, from a mean speed of 2.07 km/s, which is over the single crystal's directions and weights the slowest waves most.", "Cahill's model gives 0.44 W/(m K) at 300 K for the conductivity that its lattice would have as a glass, which is roughly the least that it could have.", "In LAK it is a metal, whose electrons carry and scatter heat, so Slack's estimate is left out."]}, "run_times": {"this_calculation": ["The learned potential PET-OMat, finite-difference Hessian to precondition DFT's relaxation, 2 runs (2 atoms): 1 s each on 4 vCPUs (Intel Xeon).", "VASP, LAK relaxation in a fixed cell for the elastic constants, 2 runs (2 atoms, 22×22×22 k-mesh, 1 step): 5.1 to 5.5 min each on 16 vCPUs.", "Together these used 2.8 vCPU-hours."]}}